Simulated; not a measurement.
{"formula": "UAl3", "space_group": "Pm-3m", "property": "orbital make-up of the electronic states", "method": {"name": "r²SCAN, with Löwdin's projections of the states", "program": "our DFT code", "known_error": "In our tests on 61 crystals, our DFT code and VASP agreed within 0.05 eV on a centre and 1 point on a share nine times in ten, but another choice of orbitals often changes a share by 10 to 60% of itself, and typically moves a centre by 0.1 eV, or by 0.3 for an early metal's d and 0.7 for a metal's p."}, "notes": ["Our DFT code projects the states on free atoms' orbitals, made orthogonal by Löwdin's method, and our own script averages over energy, so counts and shares are approximate.", "A shell's centre is the mean energy of the middle 80% of its filled states, over all its element's atoms, and its marks are the means around their 10% and 90% points. Its count includes its share of the bonds, so a formally empty shell has one too.", "Energies are from the Fermi level, and states are counted down to −12 eV, or −17 for U 6d and Al 3p. A shell may have gaps between its marks, so its centre is a mean and needn't be a level. Weight in a distant band can pull a mark far out, and the centre too.", "In reality the 5f states of U are much changed by spin–orbit coupling and by correlation, which are left out, so their figures are only a rough guide.", "Densities of states are of both spins, and are converged to about 5%, except beside narrow peaks and in dips. Those at the Fermi level are averaged over about 0.1 eV, so beside a steep edge they take in its tail.", "The rest of the states lies in shells that aren't named, such as most elements' outer s, or in no orbital, as between the atoms. Most metals' empty p shells aren't projected on, so their neighbours' counts and shares take in part of that weight.", "The d shell of U is wide enough to take in part of the neighbours' states, so its weight in the filled states and at the Fermi level can be too high.", "The remaining notes are on the crystal's structure and ground state.", "A partly filled 5f shell has several states in r²SCAN, and a calculation can end in one that is up to 0.1 eV per atom above the lowest, with another gap and another ranking of the magnetic orders. In our tests, r²SCAN's volumes for metals with moments on uranium ran from 4% too small to 7% too large.", "DFT can miss strong correlation in the 5f bands of uranium, so the real states at the Fermi level may be quite different.", "r²SCAN can give a metal moments that are too large, or that the real one lacks, and can choose the wrong order."], "caution": "The crystal's structure or ground state is in some doubt; see the notes after the results.", "structure": {"cell": {"a": 4.288}, "sites": [["U", "1a", 0, 0, 0], ["Al", "3c", 0, 0.5, 0.5]], "relaxed_in": "r²SCAN", "starting_structure": "a calculated one from the Materials Project"}, "values": {"filled_shells": {"U 6d": {"electrons_per_atom": 3.5, "centre_eV": -2.58, "lower_mark_eV": -5.6, "upper_mark_eV": -0.7}, "U 5f": {"electrons_per_atom": 2.9, "centre_eV": -0.61, "lower_mark_eV": -1.5, "upper_mark_eV": -0.3}, "Al 3p": {"electrons_per_atom": 1.8, "centre_eV": -2.71, "lower_mark_eV": -6.5, "upper_mark_eV": -0.7}}, "states_at_the_fermi_level_per_eV_per_atom": 0.5, "mean_states_per_eV_per_atom_in_ranges_from_the_fermi_level": {"−1.5 to 0 eV": 0.92, "−0.3 to 0 eV": 0.53, "0 to 0.3 eV": 0.42, "0 to 1.5 eV": 0.88}, "shares_at_the_fermi_level_percent": {"U 5f": 45, "Al 3p": 26, "U 6d": 24, "the rest": 5}, "states_at_the_fermi_level_per_eV_per_atom_of_its_element": {"U 6d": 0.48, "U 5f": 0.9, "Al 3p": 0.17}}, "ground_state": {"method": "r²SCAN", "program": "our DFT code", "energy_above_hull_meV_per_atom": 0, "magnetic_order": "antiferromagnetic"}, "notes_on_the_results": {"notes": ["Within 1.5 eV of the Fermi level the density of states, per eV and atom and averaged over about 0.1 eV, is highest (2.01) at −0.50 eV. It stays above half of that from −0.78 to −0.38 eV. Within 1.5 eV of the Fermi level it is lowest (0.28) at +0.35 eV.", "The remaining notes are on the crystal's structure and ground state.", "The ground state's moments on uranium are the spins alone, without the orbital moments that spin–orbit coupling brings. The real moments on uranium, and their order, may be quite different, and in many such metals they vanish."]}, "run_times": {"this_property": ["Our DFT code, r²SCAN single point with density of states (8 atoms, 7×7×7 k-mesh, 13×13×13 k-mesh for the density of states, spin-polarised): 11 s on 16 vCPUs (AMD EPYC)."]}}